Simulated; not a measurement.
{"formula": "Cs2KZrCl6", "space_group": "Fm-3m", "property": "magnetic ground state among collinear orders", "method": {"name": "r²SCAN+rVV10", "program": "dft", "known_error": "On insulators without a U in our tests, it told rightly whether a magnet has a net moment or is an antiferromagnet in 124 of 135, missed measured ordered moments by 0.4 μB on average, and gave an order to 9 of 22 that really have none. Its competing phases and elements may have used any of our builds. Put on one zero, their energies agreed within 0.13 meV per atom in nine of ten, but about one magnetic run in fifty ended in another state."}, "notes": ["The moments are spins alone, and a site's is that within a sphere whose radius is about 0.4 of its atom's shortest bond.", "Without a U, the gap in r²SCAN+rVV10 of a compound with moments on an open d shell can be several times too narrow."], "caution": "Some of these results are doubtful; see the notes after them.", "values": {"magnetic_order": "ferromagnetic", "kind_of_order_is_decided_in_this_method": false, "net_moment_μB_per_formula_unit": 1.0, "magnetisation_T": 0.036, "site_moments_μB": {"Zr": 0.55}, "list_of_orders_from_another_structure_or_filling": [{"order": "parallel spins", "energy_meV_per_magnetic_atom": 0}, {"order": "spins opposed in 1/3 of the Zr–Zr pairs at 7.62 Å", "energy_meV_per_magnetic_atom": 0.6}, {"order": "spins opposed in all of the Zr–Zr pairs at 7.62 Å", "energy_meV_per_magnetic_atom": 1.5}]}, "structure": {"cell": {"a": 10.911}, "sites": [["Cs", "8c", 0.25, 0.25, 0.25], ["K", "4a", 0, 0, 0], ["Zr", "4b", 0.5, 0.5, 0.5], ["Cl", "24e", 0.2675, 0, 0]], "relaxed_in": "r²SCAN+rVV10", "starting_structure": "a calculated one from the Alexandria database"}, "ground_state": {"method": "r²SCAN+rVV10", "program": "dft", "energy_above_hull_meV_per_atom": 42}, "notes_on_the_results": {"notes": ["By their coarse meshes of k-points, the list's energies can be several meV off.", "The runs in the list of orders had another structure, spin state or filling of the orbitals than the ground state, so their energies don't measure the coupling of its spins.", "The magnetic order is undecided, since the lowest states are too close to rank with confidence. One of them has opposed spins and no net moment, and the values are for another. The spins lie 7.6 Å or more apart and hardly couple, so they would be paramagnetic at all but the lowest temperatures.", "This is the lowest state found from 11 collinear starts. The list's distances and energies, per Zr, are from rougher runs with fewer k-points, on one structure close to the final one. With the two compared states relaxed and with the full k-points, the best other state lies 0.6 meV per Zr higher. In the rougher runs, an opposed order at +1.5 meV per Zr has a gap in r²SCAN+rVV10 that is 0.08 eV wider than parallel spins'.", "Parallel spins gain 154 meV per Zr on leaving the crystal's symmetry, under which the electrons share a degenerate level's orbitals equally. That comes from filling some of those orbitals rather than others, together with the distortion, and mostly from the filling if the atoms hardly move.", "A distortion to a lower symmetry strains the crystal by up to 2.4% and shifts atoms by up to 0.06 Å, which is averaged out in the structure that is given."]}}